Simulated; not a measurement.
{"formula": "PdSi2", "space_group": "Cmce", "property": "surface energy and work function", "of": {"face": "(1 0 0)", "terminations": ["half a plane of Pd, with 2 Si at 1.34 Å beneath it as cut", "half a plane of Pd, with 2 Si at 1.44 Å beneath it as cut"]}, "method": {"name": "r²SCAN on a slab", "program": "dft", "known_error": "In our r²SCAN tests, work functions were 0.2 eV too low on average and up to 0.7 (37 faces of 16 crystals), and five elements' mean surface energies within 21% of measurement; compounds' are untested."}, "notes": ["The surface stress is rough: in our test on one face of a metal, it went from 0.8 to 1.9 N/m with the mesh and the thickness.", "The cut leaves half of one plane on each side, and a face that ends in a whole plane can have very different values.", "The cut breaks 24.0 Pd–Si (2.47 to 2.59 Å) and 3.0 Pd–Pd (2.69 Å) bonds per nm², for the two new faces together.", "The slab's two sides differ, so its energy and stress are their means, and any pair of numbers is in the order of the terminations.", "The slab is bare and stoichiometric. A learned potential (PET-OMat) chose its cut and starting positions, from which r²SCAN relaxed it, with its middle held. A reconstruction may have been missed, and no other thickness was tried."], "structure": {"cell": {"a": 11.125, "b": 5.776, "c": 5.762}, "sites": [["Pd", "8d", 0.1207, 0, 0], ["Si", "8e", 0.25, 0.2428, 0.25], ["Si", "8f", 0, 0.1469, 0.3523]], "relaxed_in": "r²SCAN", "starting_structure": "a guess, made by putting other elements into a known structure and scaling its cell", "slab": {"atoms": 24, "thickness_A": 11.1, "surface_cell": {"a": 5.78, "b": 5.76, "gamma": 90.0}}}, "values": {"mean_surface_energy_J_per_m2": 1.06, "work_function_eV": [4.5, 5.1], "mean_tensile_surface_stress_averaged_over_directions_N_per_m": 2.2, "outer_atoms_move_out_from_slab_middle_A": [{"Pd": -0.28}, {"Pd": -0.67}]}, "ground_state": {"method": "r²SCAN", "program": "dft", "energy_above_hull_meV_per_atom": 222, "magnetic_order": "none"}, "notes_on_the_results": {"notes": ["Another cut of this face gives 1.12 J/m², as the mean of its two sides.", "Another cut of this face gives 1.1 J/m²."]}, "run_times": {"this_property": ["The learned potential PET-OMat, first guess at the structure, which DFT may not use (12 atoms): 10 s on 4 vCPUs (AMD EPYC).", "The learned potential PET-OMat, screening and relaxations of candidate slabs, 4 runs (at most 112 atoms): from 72 s (1 face) to 13 min (14 faces) on 16 vCPUs (AMD EPYC), summing to 19 min.", "r²SCAN relaxation in a fixed cell, 6 runs (cell with vacuum): from 25 s (24 atoms, 49 k-points, 5 steps) to 98 s (48 atoms, 28 k-points, 9 steps) on 16 vCPUs (AMD EPYC), summing to 4.3 min.", "r²SCAN single point, 10 runs: from 17 s (12 atoms, 1,200 k-points) to 63 s (36 atoms, 90 k-points, cell with vacuum) on 16 vCPUs (AMD EPYC), summing to 5.5 min.", "Together these used 7.7 vCPU-hours.", "These runs were for 6 cuts of its faces together."]}}